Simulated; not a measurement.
{"formula": "Rb5LiO2Te", "space_group": "P4/mmm", "property": "point defect", "of": {"defect": "N on O's site"}, "method": {"name": "r²SCAN+rVV10 supercell at one k-point, searched from several starting structures in PBEsol, corrected for its size, and set against HSE06's band edges", "program": "VASP 6.6.1, with our DFT code for the band edges and the permittivity, and pydefect 0.10.1 for the correction", "known_error": "Twenty-four acceptors' levels were 0.26 eV from measured ones on average, and mostly too deep; formation energies were 0.5 eV off for Schottky and Frenkel pairs, nearly all in halides, and a like calculation of neutral oxygen vacancies was 0.8 eV off."}, "notes": ["Charges from +1 to −1 were calculated, in a supercell of 54 atoms whose images lie 12.3 Å apart. There, at one mean-value k-point, away from Γ, VASP relaxed eight defect structures with PBEsol, and then, with r²SCAN+rVV10, the best at each charge that the defect held. A relaxation stops, often at its first step in the second functional, once it is predicted to gain under 4 meV more in the first or 8 meV in the second, and that gain is counted. One that runs out of steps may have up to 50 meV left. The size correction (after Kumagai and Oba) uses a static permittivity of 7.4 to 7.7 by axis.", "N₂ and O₂ are taken as no richer than at 1000 K and 1 bar, and all else is at 0 K.", "Each charge's spin was chosen at a k-point that splits degenerate levels, and in PBEsol unless another came close there, so a higher one may be the true one. Only the nearest neighbours are listed, so longer bonds may be left out.", "The remaining notes are on the crystal's structure and ground state.", "Without spin–orbit coupling, a narrow gap in r²SCAN+rVV10 of a compound of Sb, Te, Hg or Tl can be too wide as well as too narrow."], "caution": "Some of these results are doubtful; see the notes after them.", "structure": {"cell": {"a": 5.541, "c": 9.422}, "sites": [["Rb", "1a", 0, 0, 0], ["Rb", "4i", 0, 0.5, 0.2624], ["Li", "1b", 0, 0, 0.5], ["O", "2g", 0, 0, 0.3127], ["Te", "1c", 0.5, 0.5, 0]], "relaxed_in": "r²SCAN+rVV10", "starting_structure": "a calculated one from the Alexandria database"}, "values": {"host_band_gap_eV": 1.95, "stable_charges": [1, 0], "transition_levels": [{"charges": "+1/0", "above_valence_band_eV": 0.69, "below_conduction_band_eV": 1.26}], "formation_energy_with_fermi_level_at_valence_band_top_eV": {"+1": 2.12, "0": 2.81, "-1": 5.01}, "formation_energy_with_fermi_level_in_mid_gap_eV": 2.81, "growth_for_these_energies": {"favours_the_defect": "most", "chemical_potentials_from_elements_at_0_K_eV": {"N": -1.03, "O": -3.32}, "in_equilibrium_with": ["the phases into which the crystal would decompose, in its place", "N₂ gas at 1000 K and 1 bar", "solid Rb₂O from the Materials Project", "solid Rb₉O₂ from the Materials Project"]}, "unpaired_electrons": {"+1": 2, "0": 1}}, "ground_state": {"method": "r²SCAN+rVV10", "program": "our DFT code", "energy_above_hull_meV_per_atom": 41, "magnetic_order": "none"}, "notes_on_the_results": {"notes": ["Aligned by the mean electrostatic potential, HSE06's valence-band top lies 0.60 eV below r²SCAN+rVV10's, and its conduction-band bottom 0.41 eV above r²SCAN+rVV10's, whose gap is 0.94 eV with the supercell's settings. These values leave out spin–orbit coupling, which hardly changes the ground state's gap. Unless it is said below, a deep level stays put while those edges move, so its depth changes by that edge's shift.", "No negative state was found to be stable in the gap (though the crossing (0/−1) lies only 0.25 eV inside the conduction band).", "At a charge of 0, with one unpaired electron and 77% of the atoms' spin on one N, it has 1 Li at 1.90 Å and 2 Rb at 2.78 Å, where O had 1 Li at 1.77 Å and 2 Rb at 2.81 Å. At a charge of +1, with two unpaired electrons and 70% of the atoms' spin on one N, it has 1 Li at 1.94 Å, where O had 1 Li at 1.77 Å.", "These energies put the crystal 41 meV per atom above its competing phases of other formulas, so it is taken as level with them, which narrows the chemical potentials' range or fixes them."]}, "run_times": {"this_property": ["Our DFT code, r²SCAN single point, 2 runs (9 atoms): 4 s (36 k-points) and 12 s (128 k-points) on 4 vCPUs.", "Our DFT code, r²SCAN single point with band energies, 3 runs (9 atoms): from 4 s (36 k-points, bands at 13 k-points) to 14 s (64 k-points, bands at 4 k-points) on 4 vCPUs, summing to 32 s.", "Our DFT code, HSE06 single point with band energies (9 atoms, 75 k-points, bands at 1 k-point): 70 s on 16 vCPUs (Intel Xeon).", "Our DFT code, r²SCAN DFPT Γ-point phonons, permittivity and Born charges with their ground state (9 atoms, 72 k-points, further k-points of its own for the field's response): 58 s on 16 vCPUs (AMD EPYC).", "pydefect, finite-size charge corrections, 15 runs: 2 to 3 s each on 4 vCPUs (AMD EPYC), summing to 33 s.", "Its runs, timed or not, include those on the perfect crystal, and any on an element, but not those behind its hull of competing phases."]}}